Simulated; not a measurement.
{"material": "ScNiSi on 4H-SiC(0001)", "family": "contacts to silicon carbide", "design": {"semiconductor": "4H-SiC", "face": "(0001)", "contact": "ScNiSi"}, "name": "ScNiSi on 4H-SiC(0001)", "semiconductor": "4H-SiC", "semiconductor_face": "(0001)", "contact": "ScNiSi", "contact_structure": "relaxed from COD 1523283", "contact_space_group": "Pnma", "spin": "none, so any magnetic order is left out", "terminating_element": null, "segregated_element": null, "method": "Periodic cells of alternating semiconductor and contact, each with two interfaces and its own orientation of the contact, which takes the strain. The learned potential PET-MAD chose each cell's endings and arrangement. Our DFT code then relaxed all but the semiconductor's middle in r²SCAN (PAW, 480 eV). A barrier joins r²SCAN's Fermi level to the bulk's HSE06 band edges through the electrostatic potential in that middle, with spin–orbit coupling in the valence edge. It is the named face's, and the interface energy is the mean of that face's and the opposite one's. The interface energy is against the bulk semiconductor and the strained contact, whose strain energy is the learned potential's, at the chemical potentials given, which are in the middle of any range that is left free, and against the pure element for any added atoms. That with no reservoir has each cell at the potentials that favour it least, of those that the two crystals allow. A relaxation has settled once its forces are under 0.12 eV/Å and the next step promises under 0.03 eV, or once they are under 0.35 eV/Å and two steps have gained under 0.03 eV.", "check_against_measurements": {"summary": "This method failed its comparison with measurements on such contacts. Against 8 published barriers of cleanly laid or reacted contacts on bare 6H-SiC, it was 0.39 eV off (root mean square), and 0.18 eV too high on average. Seven more, on oxygen-covered 3C-SiC, were 0.71 eV too low. Over all 15, the difference between two contacts was 0.51 eV off, which is worse than the 0.41 eV of predicting none, and had the right sign in only 12 of 23 pairs that differ by 0.2 eV or more. Most compounds, and interface energies, are unchecked. The calculated gaps are 0.11 to 0.14 eV under the measured ones in Hara's thesis (Kyoto University). So these values are this method's, and aren't known to be a real contact's.", "properties": {}}, "notes": ["with one cell, the barrier is that of the arrangement found, and another search could give a different one", "on this polar face the barrier is rough, as the potential's slope in the semiconductor's middle is followed in a straight line to the face", "every interface is clean and at 0 K; the search lets the outer 3 to 4 Å of each crystal mix, which for a reactive metal can take up most or all of the contact, as that may be only 11 Å thick", "the search is short and can miss the lowest arrangement, and the barriers have no image lowering or band bending", "the k-mesh is shifted to leave out the zone's centre, so states at a band's very edge aren't sampled; a negative barrier means that the Fermi level lies in the band, and its size is rough", "VASP supplied the band edges' small steps from the k-mesh to the true extrema, and the spin–orbit shift", "the search could add or remove outer atoms, so the element that meets the contact needn't be the one that usually ends this face"], "electron_barrier_eV": 1.11, "hole_barrier_eV": 2.03, "hse06_band_gap_eV": 3.14, "interface_energy_J_per_m2": 1.85, "interface_energy_with_no_reservoir_J_per_m2": 2.72, "values_are": "means over the cells", "cells_without_a_result": 0, "barrier_standard_error_eV": 0.27, "barrier_standard_error_is": "from the 0.27 eV by which such a contact's cells usually scatter", "chemical_potentials_against_the_elements_eV": {"Si": -0.36, "C": -0.36, "Sc": -1.2, "Ni": -1.2}, "cells": [{"contact_face": "(100)", "contact_strains_percent": [2.0, 2.0], "area_angstrom2": 57.4, "formula": "C63Ni17Sc21Si80", "electron_barrier_eV": 1.11, "hole_barrier_eV": 2.03, "interface_energy_J_per_m2": 1.85, "rough_electron_barrier_at_the_opposite_face_eV": 1.38, "k_mesh": [4, 4, 1], "largest_force_eV_per_angstrom": 0.076, "relaxation_settled": true, "thickest_mixed_layer_angstrom": 0.0, "contact_atoms": 55, "contact_atoms_over_3.6_angstrom_from_the_semiconductors": 42, "structure_from_the_learned_potential": {"lattice_angstrom": [[-1.538, 7.991, 0.0], [-6.152, -5.327, 0.0], [2.07, 4.863, 37.968]], "species": ["Sc", "Sc", "Sc", "Sc", "Ni", "Ni", "Ni", "Si", "Si", "Ni", "Si", "Si", "Sc", "Sc", "Sc", "Sc", "Sc", "C", "C", "C", "C", "C", "C", "C", "Si", "Si", "Si", "Si", "Si", "Si", "Si", "C", "C", "C", "C", "C", "C", "C", "Si", "Si", "Si", "Si", "Si", "Si", "Si", "C", "C", "C", "C", "C", "C", "C", "Si", "Si", "Si", "Si", "Si", "Si", "Si", "C", "C", "C", "C", "C", "C", "C", "Si", "Si", "Si", "Si", "Si", "Si", "Si", "C", "C", "C", "C", "C", "C", "C", "Si", "Si", "Si", "Si", "Si", "Si", "Si", "C", "C", "C", "C", "C", "C", "C", "Si", "Si", "Si", "Si", "Si", "Si", "Si", "C", "C", "C", "C", "C", "C", "C", "Si", "Si", "Si", "Si", "Si", "Si", "Si", "C", "C", "C", "C", "C", "C", "C", "Si", "Si", "Si", "Si", "Si", "Si", "Si", "C", "C", "C", "C", "C", "C", "C", "Si", "Si", "Si", "Si", "Si", "Si", "Si", "Ni", "Si", "Sc", "Sc", "Sc", "Sc", "Ni", "Si", "Si", "Ni", "Si", "Si", "Ni", "Ni", "Sc", "Sc", "Sc", "Sc", "Ni", "Ni", "Si", "Si", "Si", "Si", "Ni", "Ni", "Sc", "Sc", "Sc", "Sc", "Ni", "Ni", "Si", "Si", "Si", "Si", "Ni", "Ni"], "cartesian_positions_angstrom": [[-3.576, 1.318, -15.586], [-4.36, 5.39, -15.578], [-0.239, -0.078, -15.6], [-0.961, 3.929, -15.558], [-5.323, -3.169, -14.326], [-3.093, 3.52, -14.173], [-6.162, 0.856, -14.292], [-4.571, -0.909, -14.164], [-5.339, 3.056, -14.195], [-2.208, -0.42, -13.954], [-1.52, 1.804, -13.822], [-2.253, 5.691, -13.803], [-7.577, 2.678, -12.551], [-6.199, -1.753, -12.114], [-4.547, 0.92, -12.11], [-3.049, -1.836, -12.044], [-3.037, 3.551, -11.805], [-6.114, 0.009, -10.457], [-4.644, -2.647, -10.453], [-3.089, -0.041, -10.445], [-4.577, 2.621, -10.431], [-1.519, 2.728, -10.391], [-3.137, 5.304, -10.392], [-7.689, 2.663, -10.358], [-6.157, -3.561, -9.787], [-6.158, 1.777, -9.796], [-1.526, -0.887, -9.791], [-3.016, 1.718, -9.757], [-1.519, 4.518, -9.743], [-4.69, 4.408, -9.749], [-4.62, -0.89, -9.729], [-6.142, 1.769, -7.887], [-6.152, -3.544, -7.88], [-1.547, -0.894, -7.882], [-3.067, 1.766, -7.875], [-4.63, 4.428, -7.869], [-1.536, 4.455, -7.864], [-4.616, -0.893, -7.85], [-3.076, 3.55, -7.254], [-1.53, 0.88, -7.243], [-4.613, 0.886, -7.241], [-1.537, 6.227, -7.242], [-6.163, 3.542, -7.242], [-3.076, -1.781, -7.24], [-6.154, -1.778, -7.236], [-1.537, 0.886, -5.351], [-3.076, 3.55, -5.358], [-6.153, -1.777, -5.347], [-1.536, 6.218, -5.35], [-3.074, -1.779, -5.349], [-4.613, 0.889, -5.35], [-6.154, 3.55, -5.35], [-6.153, -3.553, -4.722], [-1.539, 4.44, -4.726], [-4.613, -0.889, -4.725], [-6.151, 1.776, -4.722], [-1.537, -0.889, -4.723], [-3.075, 1.775, -4.726], [-4.615, 4.437, -4.726], [-6.152, -3.552, -2.836], [-1.538, 4.44, -2.836], [-4.614, -0.888, -2.836], [-6.152, 1.776, -2.836], [-1.538, -0.888, -2.836], [-3.076, 1.776, -2.836], [-4.614, 4.44, -2.836], [-4.614, -2.664, -2.205], [-6.152, 0.0, -2.205], [-3.076, 0.0, -2.205], [-4.614, 2.664, -2.205], [0.0, 0.0, -2.205], [-1.538, 2.664, -2.205], [-3.076, 5.327, -2.205], [-4.614, -2.664, -0.312], [-6.152, 0.0, -0.312], [-3.076, 0.0, -0.312], [-4.614, 2.664, -0.312], [0.0, 0.0, -0.312], [-1.538, 2.664, -0.312], [-3.076, 5.327, -0.312], [-6.152, -3.552, 0.312], [-1.538, 4.44, 0.312], [-4.614, -0.888, 0.312], [-6.152, 1.776, 0.312], [-1.538, -0.888, 0.312], [-3.076, 1.776, 0.312], [-4.614, 4.44, 0.312], [-6.152, -3.552, 2.199], [-1.538, 4.44, 2.199], [-4.614, -0.888, 2.199], [-6.152, 1.776, 2.199], [-1.538, -0.888, 2.199], [-3.076, 1.776, 2.199], [-4.614, 4.44, 2.199], [-1.538, 0.888, 2.83], [-3.076, 3.552, 2.83], [-6.152, -1.776, 2.83], [-1.538, 6.215, 2.83], [-3.076, -1.776, 2.83], [-4.614, 0.888, 2.83], [-6.152, 3.552, 2.83], [-1.546, 0.886, 4.731], [-3.069, 3.548, 4.728], [-6.152, -1.775, 4.731], [-1.536, 6.217, 4.739], [-3.072, -1.776, 4.731], [-4.613, 0.898, 4.729], [-6.152, 3.552, 4.732], [-6.163, -3.557, 5.339], [-1.537, 4.438, 5.352], [-4.61, -0.876, 5.332], [-6.15, 1.78, 5.355], [-1.537, -0.888, 5.356], [-3.077, 1.779, 5.358], [-4.604, 4.433, 5.338], [-4.609, -0.867, 7.22], [-4.599, 4.429, 7.23], [-6.168, -3.562, 7.234], [-1.54, 4.438, 7.256], [-1.536, -0.882, 7.262], [-6.148, 1.778, 7.264], [-3.078, 1.784, 7.273], [-4.613, -2.662, 7.758], [-6.156, -0.002, 7.855], [-3.069, 0.01, 7.882], [-3.075, 5.336, 7.88], [-1.54, 2.666, 7.887], [-7.685, 2.656, 7.893], [-4.616, 2.665, 7.901], [-4.608, -2.661, 9.596], [-6.164, -0.019, 9.754], [-3.072, 0.021, 9.809], [-3.087, 5.356, 9.797], [-7.671, 2.652, 9.832], [-1.534, 2.657, 9.83], [-4.624, 2.67, 9.859], [-4.598, -0.928, 10.256], [-6.089, -3.533, 10.316], [-4.666, 4.498, 10.348], [-1.575, 4.44, 10.45], [-6.149, 1.728, 10.477], [-3.074, 1.784, 10.516], [-1.551, -0.862, 10.52], [-6.079, -0.208, 11.892], [-4.808, -2.567, 12.176], [-1.319, 2.402, 12.771], [-3.424, -0.202, 12.805], [-4.507, 3.359, 12.9], [-1.982, 6.193, 13.001], [-5.564, 1.313, 14.037], [-6.24, -0.894, 14.178], [-7.09, 3.134, 14.268], [-4.72, -2.689, 14.332], [-4.015, 5.751, 14.78], [-3.234, 1.767, 14.784], [-2.449, 4.004, 14.786], [-1.646, 0.009, 14.822], [-1.317, 6.249, 16.074], [-0.589, 2.296, 16.051], [-4.219, -0.488, 16.095], [-5.001, 3.464, 16.121], [-3.118, 1.768, 17.231], [-3.892, 5.768, 17.265], [-2.344, 4.003, 17.34], [-1.556, -0.002, 17.337], [-5.4, 1.329, 17.939], [-4.64, -2.657, 17.916], [-6.199, -0.889, 18.1], [-6.958, 3.108, 18.136], [-1.992, 6.144, 19.222], [-1.212, 2.129, 19.21], [-3.65, -0.411, 19.252], [-4.435, 3.598, 19.261], [-5.614, 1.294, 20.319], [-4.847, -2.701, 20.32], [-6.399, -0.931, 20.538], [-7.159, 3.069, 20.584], [-3.329, 1.731, 21.101], [-4.095, 5.73, 21.126], [-2.544, 3.952, 21.169], [-1.762, -0.029, 21.234]]}, "structure_relaxed_in_r2scan": {"lattice_angstrom": [[-1.538, 7.991, 0.0], [-6.152, -5.327, 0.0], [2.091, 4.862, 38.016]], "species": ["Sc", "Sc", "Sc", "Sc", "Ni", "Ni", "Ni", "Si", "Si", "Ni", "Si", "Si", "Sc", "Sc", "Sc", "Sc", "Sc", "C", "C", "C", "C", "C", "C", "C", "Si", "Si", "Si", "Si", "Si", "Si", "Si", "C", "C", "C", "C", "C", "C", "C", "Si", "Si", "Si", "Si", "Si", "Si", "Si", "C", "C", "C", "C", "C", "C", "C", "Si", "Si", "Si", "Si", "Si", "Si", "Si", "C", "C", "C", "C", "C", "C", "C", "Si", "Si", "Si", "Si", "Si", "Si", "Si", "C", "C", "C", "C", "C", "C", "C", "Si", "Si", "Si", "Si", "Si", "Si", "Si", "C", "C", "C", "C", "C", "C", "C", "Si", "Si", "Si", "Si", "Si", "Si", "Si", "C", "C", "C", "C", "C", "C", "C", "Si", "Si", "Si", "Si", "Si", "Si", "Si", "C", "C", "C", "C", "C", "C", "C", "Si", "Si", "Si", "Si", "Si", "Si", "Si", "C", "C", "C", "C", "C", "C", "C", "Si", "Si", "Si", "Si", "Si", "Si", "Si", "Ni", "Si", "Sc", "Sc", "Sc", "Sc", "Ni", "Si", "Si", "Ni", "Si", "Si", "Ni", "Ni", "Sc", "Sc", "Sc", "Sc", "Ni", "Ni", "Si", "Si", "Si", "Si", "Ni", "Ni", "Sc", "Sc", "Sc", "Sc", "Ni", "Ni", "Si", "Si", "Si", "Si", "Ni", "Ni"], "cartesian_positions_angstrom": [[-3.606, 1.323, -15.586], [-4.406, 5.426, -15.594], [-0.255, -0.036, -15.629], [-0.942, 3.972, -15.546], [-5.333, -3.152, -14.41], [-3.124, 3.553, -14.195], [-6.188, 0.889, -14.349], [-4.598, -0.896, -14.158], [-5.363, 3.084, -14.21], [-2.252, -0.386, -14.001], [-1.544, 1.827, -13.824], [-2.284, 5.716, -13.82], [-7.612, 2.682, -12.578], [-6.16, -1.847, -12.103], [-4.594, 0.922, -12.124], [-3.009, -1.802, -12.071], [-3.022, 3.558, -11.796], [-6.111, -0.004, -10.452], [-4.624, -2.649, -10.447], [-3.087, -0.035, -10.444], [-4.57, 2.628, -10.446], [-1.513, 2.724, -10.382], [-3.124, 5.3, -10.38], [-7.683, 2.661, -10.361], [-6.142, -3.57, -9.781], [-6.157, 1.772, -9.802], [-1.52, -0.884, -9.791], [-3.017, 1.719, -9.76], [-1.506, 4.506, -9.74], [-4.673, 4.415, -9.749], [-4.61, -0.891, -9.741], [-6.138, 1.769, -7.888], [-6.148, -3.546, -7.876], [-1.542, -0.894, -7.881], [-3.064, 1.766, -7.877], [-4.628, 4.425, -7.868], [-1.532, 4.456, -7.861], [-4.611, -0.893, -7.855], [-3.073, 3.55, -7.255], [-1.528, 0.881, -7.245], [-4.611, 0.886, -7.242], [-1.534, 6.227, -7.242], [-6.159, 3.541, -7.24], [-3.072, -1.782, -7.242], [-6.15, -1.778, -7.236], [-1.536, 0.886, -5.349], [-3.074, 3.55, -5.356], [-6.152, -1.777, -5.344], [-1.536, 6.219, -5.348], [-3.074, -1.78, -5.347], [-4.611, 0.888, -5.347], [-6.154, 3.548, -5.346], [-6.151, -3.553, -4.723], [-1.537, 4.44, -4.726], [-4.612, -0.889, -4.724], [-6.15, 1.775, -4.722], [-1.537, -0.889, -4.724], [-3.074, 1.775, -4.726], [-4.614, 4.436, -4.726], [-6.152, -3.552, -2.836], [-1.538, 4.44, -2.836], [-4.614, -0.888, -2.836], [-6.152, 1.776, -2.836], [-1.538, -0.888, -2.836], [-3.076, 1.776, -2.836], [-4.614, 4.44, -2.836], [-4.614, -2.664, -2.205], [-6.152, 0.0, -2.205], [-3.076, 0.0, -2.205], [-4.614, 2.664, -2.205], [0.0, 0.0, -2.205], [-1.538, 2.664, -2.205], [-3.076, 5.327, -2.205], [-4.614, -2.664, -0.312], [-6.152, 0.0, -0.312], [-3.076, 0.0, -0.312], [-4.614, 2.664, -0.312], [0.0, 0.0, -0.312], [-1.538, 2.664, -0.312], [-3.076, 5.327, -0.312], [-6.152, -3.552, 0.312], [-1.538, 4.44, 0.312], [-4.614, -0.888, 0.312], [-6.152, 1.776, 0.312], [-1.538, -0.888, 0.312], [-3.076, 1.776, 0.312], [-4.614, 4.44, 0.312], [-6.152, -3.552, 2.199], [-1.538, 4.44, 2.199], [-4.614, -0.888, 2.199], [-6.152, 1.776, 2.199], [-1.538, -0.888, 2.199], [-3.076, 1.776, 2.199], [-4.614, 4.44, 2.199], [-1.538, 0.888, 2.83], [-3.076, 3.552, 2.83], [-6.152, -1.776, 2.83], [-1.538, 6.215, 2.83], [-3.076, -1.776, 2.83], [-4.614, 0.888, 2.83], [-6.152, 3.552, 2.83], [-1.546, 0.881, 4.725], [-3.072, 3.543, 4.722], [-6.152, -1.781, 4.727], [-1.538, 6.21, 4.733], [-3.074, -1.782, 4.727], [-4.615, 0.891, 4.725], [-6.154, 3.546, 4.726], [-6.163, -3.563, 5.34], [-1.539, 4.431, 5.351], [-4.611, -0.884, 5.334], [-6.153, 1.773, 5.355], [-1.538, -0.892, 5.356], [-3.078, 1.773, 5.357], [-4.607, 4.426, 5.338], [-4.61, -0.882, 7.215], [-4.604, 4.416, 7.218], [-6.167, -3.572, 7.228], [-1.545, 4.425, 7.247], [-1.537, -0.892, 7.254], [-6.154, 1.764, 7.256], [-3.078, 1.771, 7.262], [-4.612, -2.676, 7.765], [-6.16, -0.018, 7.854], [-3.071, -0.003, 7.881], [-3.082, 5.323, 7.877], [-1.54, 2.652, 7.891], [-7.686, 2.647, 7.899], [-4.619, 2.65, 7.898], [-4.606, -2.678, 9.597], [-6.172, -0.038, 9.745], [-3.074, 0.002, 9.8], [-3.097, 5.333, 9.767], [-7.674, 2.645, 9.832], [-1.538, 2.64, 9.814], [-4.624, 2.646, 9.829], [-4.601, -0.939, 10.255], [-6.094, -3.54, 10.336], [-4.653, 4.469, 10.373], [-1.6, 4.419, 10.466], [-6.144, 1.713, 10.471], [-3.08, 1.775, 10.525], [-1.553, -0.892, 10.517], [-6.041, -0.259, 11.912], [-4.807, -2.532, 12.197], [-1.345, 2.523, 12.754], [-3.375, -0.163, 12.825], [-4.526, 3.417, 12.964], [-1.92, 6.229, 12.987], [-5.545, 1.358, 14.153], [-6.226, -0.851, 14.208], [-7.09, 3.176, 14.257], [-4.703, -2.664, 14.346], [-3.992, 5.793, 14.804], [-3.215, 1.801, 14.797], [-2.447, 4.044, 14.856], [-1.604, 0.041, 14.868], [-1.33, 6.264, 16.085], [-0.61, 2.332, 16.035], [-4.216, -0.454, 16.113], [-4.985, 3.492, 16.155], [-3.137, 1.792, 17.29], [-3.9, 5.79, 17.306], [-2.352, 4.024, 17.365], [-1.564, 0.032, 17.333], [-5.424, 1.359, 17.962], [-4.671, -2.638, 17.927], [-6.216, -0.868, 18.131], [-6.976, 3.126, 18.178], [-1.985, 6.176, 19.243], [-1.207, 2.157, 19.227], [-3.656, -0.39, 19.266], [-4.439, 3.632, 19.296], [-5.6, 1.326, 20.323], [-4.828, -2.682, 20.326], [-6.385, -0.914, 20.559], [-7.146, 3.091, 20.636], [-3.325, 1.745, 21.131], [-4.085, 5.757, 21.157], [-2.532, 3.977, 21.172], [-1.745, -0.003, 21.265]]}}], "notes_on_the_results": {"notes": ["the search could add or remove atoms at the chemical potentials given, as if from a reservoir, and the interface energy includes what that gained; had the two crystals been their only source, with pure elements left over, the same cells would give 2.72 J/m², or less if those elements reacted in turn"]}, "run_times": ["structure search with the learned potential PET-MAD (181 atoms): 1,281 s on 16 vCPUs (AMD EPYC).", "r²SCAN relaxation in our DFT code (181 atoms): 139 s on 16 vCPUs (AMD EPYC).", "r²SCAN single point in our DFT code (181 atoms): 728 s on 16 vCPUs (AMD EPYC)."]}